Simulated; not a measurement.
{"formula": "K3Tl3HgBr8", "space_group": "R-3m", "property": "electric field gradients and quadrupole couplings", "method": {"name": "r²SCAN+rVV10", "program": "dft", "known_error": "These runs use's own PAW data, which differ from the ground state's."}, "notes": ["The gradients are for atoms at rest. Vzz is the tensor's principal value of largest size. A coupling is the size of eQVzz/h, for the isotope's tabulated quadrupole moment Q (Stone, IAEA, INDC(NDS)-0833, 2021). A site's number counts its element's sites in the structure's order.", "Spin–orbit coupling is left out, which can move the gradients at and beside Tl and Hg. In our tests it moved some heavy elements' by next to nothing, and Bi's in Bi₂Se₃ by over half.", "We haven't compared a gradient at Tl and Hg with measurement, so the known error doesn't cover it.", "The remaining notes are on the crystal's structure and ground state.", "Without spin–orbit coupling, the gap in r²SCAN+rVV10 of a halide of Tl or Pb is typically about 10% too narrow."], "values": {"sites": {"K": {"Vzz_1e21_V_per_m2": 0.88, "asymmetry": 0.55, "isotope": "39K", "quadrupole_coupling_size_MHz": 1.29, "highest_NQR_line_MHz": 0.677}, "Tl": {"Vzz_1e21_V_per_m2": 5.34, "asymmetry": 0.71}, "Hg": {"Vzz_1e21_V_per_m2": -0.33, "asymmetry": 0.0, "Vzz_axis": "along c", "isotope": "201Hg", "quadrupole_coupling_size_MHz": 3.11, "highest_NQR_line_MHz": 1.55}, "Br1": {"Vzz_1e21_V_per_m2": 0.88, "asymmetry": 0.0, "isotope": "79Br", "quadrupole_coupling_size_MHz": 6.59, "highest_NQR_line_MHz": 3.3}, "Br2": {"Vzz_1e21_V_per_m2": 14.4, "asymmetry": 0.06, "isotope": "79Br", "quadrupole_coupling_size_MHz": 107, "highest_NQR_line_MHz": 53.6}}}, "structure": {"cell": {"a": 9.161, "c": 22.914}, "sites": [["K", "9d", 0.5, 0, 0.5], ["Tl", "9e", 0.5, 0, 0], ["Hg", "3b", 0, 0, 0.5], ["Br", "6c", 0, 0, 0.2474], ["Br", "18h", 0.1469, 0.8531, 0.5719]], "relaxed_in": "r²SCAN+rVV10", "starting_structure": "a calculated one from the Alexandria database"}, "ground_state": {"method": "r²SCAN+rVV10", "program": "dft", "energy_above_hull_meV_per_atom": 49, "magnetic_order": "none"}, "run_times": {"this_property": ["r²SCAN+rVV10 single point with electric field gradients (15 atoms, 4×4×4 k-mesh): 31 s on 4 vCPUs (Intel Xeon)."]}}